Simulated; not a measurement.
{"fragment": "Ir(acac)3", "formula": "IrC15H21O6", "covered_by": "Si*, 4 in the cell, or 2.2 a nm²", "abbreviations": {"acac": "acetylacetonate, C5H7O2"}, "face": "Ir(211)", "about": "Part of a network of reactions for the thermal atomic layer deposition of Ir on itself. The slab was cut from the crystal at rev-vdW-DF2's lattice (a = 3.859 Å), and is 8.5 Å thick, with its lowest 50% of atoms held. It has (111) terraces three atoms wide, between (100) steps. In rev-vdW-DF2's tests of this slab with Cl, CO and an adatom, a finer k-mesh than the energies' moved an energy of adsorption by up to 0.008 eV (0.4%), a wider cell (where the site was the same) by 0.009 eV (0.5%), and more held layers by 0.02 eV (1.2%), where the percentages are of those energies' mean size.", "method": "Plane-wave PAW DFT in our DFT code. rev-vdW-DF2 made the structures and vibrations, from starts that learned potentials proposed, and r²SCAN+rVV10, optB88-vdW and RPBE are single points on those structures. optB88-vdW is close kin to rev-vdW-DF2, so their agreement shows little. RPBE has no dispersion, so it binds large fragments too weakly, to the slab and to each other. A star marks what is adsorbed. Energies are electronic, with no zero-point energy unless they say so. PET-MAD ran with D3 dispersion. The slab is Ir120, with its lowest 60 atoms held, in a cell of 1.82 nm² by 30 Å, with a dipole correction. Its k-mesh is 2×2 shifted for structures and 2×2 shifted for energies, which are extrapolated from a Gaussian smearing of 0.2 eV. Each energy had a search for lower electronic states. rev-vdW-DF2's also tested for a magnet, and the other methods have spin only where it found one. In a bond or a structure the slab's atoms are marked (s) and the layer's (l), and z is from the slab's highest atom under the layer alone. Atoms count as bonded within 1.22 times the sum of their covalent radii plus 0.1 Å, and hollows of different stacking aren't told apart. Wavenumbers are with the slab held still, so by the reduced mass the stretch of a bond to one of its atoms is too low, by up to about half where that atom is much the lighter. The layer is held still too, so the stretch of a heavy atom's bond to one of its light atoms can be several times too low. The layer serves as the surface. Its atoms stay near their places in the lowest arrangement found in which all touch the slab, and none of the slab's moves by over about 1.8 Å. Each energy is taken against that layer alone. Whatever the equation names is added to the whole layer. Whether such a layer would form, or last at a process's temperature, isn't tested here.", "the_layer_alone_in_rev-vdW-DF2": {"copies_by_their_bonds": {"Si to 5 Ir": 4}}, "known_errors": ["Against 9 binding energies of H, O and small molecules on Ru, Rh and Ir, derived from measurements, the mean absolute error was 0.33 eV (29% of the mean size) in rev-vdW-DF2, 0.49 (43%) in r²SCAN+rVV10, 0.33 (29%) in optB88-vdW and 0.29 (25%) in RPBE. In rev-vdW-DF2, all of them were too strong. RPBE's error is mostly that of NH₃ and two alkanes, which it binds too weakly or not at all. In rev-vdW-DF2, 7 differences between them of over 0.2 eV (0.61 on average) were 25% off, and 100% had the right sign. So rev-vdW-DF2 missed our pass mark (0.2 eV and 25%, with differences under 50% off and 85% right in sign). Trends between faces are barely tested. No measured case had a halogen, a precursor or a large ligand, or was on Mo or a compound.", "In all 26 whole reactions that were checked against tabulated enthalpies (of metal halides, carbonyls and RuO₄), all four methods put the way from the gaseous precursor to the film too far uphill, by a mean 1.6 to 1.9 eV a molecule (47% to 57% of the mean size). Their spread doesn't show this error, and how it's shared among the steps is unknown.", "That check is of clean faces. Among spectators only two values were checked, water's binding among O on Ru and CO's barrier to burning among O on Rh (with 0.44 of a layer, against the measured 0.5), and the mean absolute error was 0.18 eV (20% of the mean size) in rev-vdW-DF2, 0.33 (37%) in r²SCAN+rVV10, 0.18 (21%) in optB88-vdW and 0.27 (30%) in RPBE. These are too few for a pass.", "A lower arrangement may exist. A fragment that is no step's reactant has seldom had such a start.", "Of 161 random states and tops on covered faces, a search twice as long from another seed found one lower by over 0.1 eV for 29 (18%), by 1.12 eV at most, and only a higher one for 25. It found one for 1 of the 2 that had none.", "In 14 random cases with no spin in the narrower cells, VASP's r²SCAN+rVV10 gave the saddles' heights over their two ends within 0.008 eV of this program's on average (1.0% of their mean size), and 0.04 eV at worst."], "search": "The learned potential PET-MAD relaxed 112 starts, and then 96 changes to the lowest. The starts brought the free molecule down onto the layer, so a lower form may lie behind a barrier. Another learned potential relaxed the lowest again, with more starts. DFT relaxed 4 of the proposed structures.", "reaction": "Ir(acac)3(g) → Ir(acac)3*", "its_energy_eV": {"covered": {"rev-vdW-DF2": -2.91, "r²SCAN+rVV10": -3.72, "optB88-vdW": -2.95, "RPBE": 0.32, "range": "4.04 eV, 163% of their mean size (0.81 eV without RPBE)", "signs": "differ, but only by RPBE's"}, "clean": {"rev-vdW-DF2": -3.22, "r²SCAN+rVV10": -3.99, "optB88-vdW": -3.32, "RPBE": -0.34}}, "rise_from_the_clean_face_eV": {"rev-vdW-DF2": 0.31, "r²SCAN+rVV10": 0.27, "optB88-vdW": 0.38, "RPBE": 0.66, "range": "0.39 eV, 96% of their mean size (0.11 eV without RPBE)", "signs": "agree"}, "in_rev-vdW-DF2": {"bonded": "C to 1 Ir (×3); O to 1 Ir; C to 1 Ir and 1 Si; O to 1 Si", "bonded_on_the_clean_face": "C to 1 Ir (×3); O to 1 Ir", "bonds_to_the_slab_Å": {"C22–Ir(s)": [2.19], "C24–Ir(s)": [2.15], "O29–Ir(s)": [2.12], "C36–Ir(s)": [2.22], "C38–Ir(s)": [2.19], "C38–Si(l)": [2.41], "O43–Si(l)": [1.78]}, "own_bonds_Å": {"C2–C6": 1.5, "Ir1–O7": 1.99, "C6–O7": 1.29, "C6–C8": 1.4, "C8–C10": 1.41, "C10–C11": 1.5, "Ir1–O15": 2.01, "C10–O15": 1.28, "C16–C20": 1.49, "Ir1–O21": 2.02, "C20–O21": 1.28, "C20–C22": 1.45, "C22–C24": 1.45, "C24–C25": 1.5, "Ir1–O29": 2.03, "C24–O29": 1.41, "C30–C34": 1.49, "Ir1–O35": 2.02, "C34–O35": 1.27, "C34–C36": 1.44, "C36–C38": 1.45, "C38–C39": 1.5, "Ir1–O43": 2.09, "C38–O43": 1.47}, "bader_charge_e": -0.6, "bader_charges_e": {"Ir1": 1.54, "C2": 0.03, "C6": 0.71, "O7": -1.04, "C8": -0.05, "C10": 0.74, "C11": 0.03, "O15": -1.05, "C16": -0.0, "C20": 0.76, "O21": -1.05, "C22": -0.11, "C24": 0.41, "C25": 0.04, "O29": -0.98, "C30": 0.01, "C34": 0.79, "O35": -1.05, "C36": -0.11, "C38": 0.27, "C39": 0.04, "O43": -1.2}, "work_function_eV": {"the_layer_alone": 5.41, "with_it": 3.79}, "structure_Å": "Ir1 0.00 0.00 3.42; C2 -1.45 2.41 6.60; H3 -1.05 2.65 7.59; H4 -1.58 3.33 6.02; H5 -2.45 1.96 6.72; C6 -0.56 1.46 5.85; O7 -1.01 1.18 4.67; C8 0.61 0.98 6.43; H9 0.84 1.34 7.43; C10 1.53 0.07 5.88; C11 2.75 -0.35 6.67; H12 2.76 0.09 7.67; H13 3.65 -0.04 6.12; H14 2.78 -1.44 6.75; O15 1.45 -0.48 4.72; C16 1.29 3.94 2.45; H17 2.11 3.87 3.18; H18 0.69 4.85 2.59; H19 1.76 4.02 1.44; C20 0.44 2.72 2.50; O21 1.04 1.64 2.86; C22 -0.97 2.83 2.19; H23 -1.39 3.79 2.50; C24 -1.92 1.75 2.03; C25 -3.31 1.82 2.61; H26 -3.99 1.14 2.07; H27 -3.27 1.51 3.67; H28 -3.71 2.84 2.54; O29 -1.43 0.43 2.04; C30 -2.83 -3.16 3.45; H31 -2.79 -4.23 3.20; H32 -3.19 -3.00 4.48; H33 -3.55 -2.69 2.76; C34 -1.51 -2.49 3.26; O35 -1.29 -1.45 3.96; C36 -0.55 -3.09 2.36; H37 -0.64 -4.18 2.40; C38 0.78 -2.65 2.03; C39 1.98 -3.46 2.41; H40 2.30 -3.14 3.42; H41 2.83 -3.31 1.72; H42 1.74 -4.53 2.43; O43 1.15 -1.24 2.18; Ir(s) -1.55 2.60 0.09; Ir(s) -1.00 -0.05 0.02; Ir(s) -0.37 -2.80 0.17; Si(l) 1.28 -0.91 0.44"}, "run_times": ["a search for a fragment's layers with the learned potential PET-MAD (163 atoms): 6,478 s on 16 vCPUs (Intel Xeon).", "anneals by molecular dynamics, and relaxations with a learned potential, and not DFT (124 atoms): 104 s on one shared H100.", "relaxations with a learned potential, and not DFT, 2 runs (124 to 167 atoms): 1 to 52 s each on one shared H100.", "rev-vdW-DF2 relaxation of a slab in our DFT code, 8 runs (124 to 167 atoms): 180 to 3,507 s each on 16 vCPUs (AMD EPYC, Intel Xeon).", "rev-vdW-DF2 single point on a slab in our DFT code, with a search for lower electronic states, 4 runs (124 to 167 atoms): 75 to 1,266 s each on 16 vCPUs (AMD EPYC, Intel Xeon).", "a search for a fragment's poses with the learned potential PET-MAD (167 atoms): 5,680 s on 16 vCPUs (Intel Xeon).", "r²SCAN+rVV10 single point on a slab in our DFT code, with a search for lower electronic states, 2 runs (124 to 167 atoms): 495 to 823 s each on 16 vCPUs (Intel Xeon).", "optB88-vdW single point on a slab in our DFT code, with a search for lower electronic states, 2 runs (124 to 167 atoms): 109 to 188 s each on 16 vCPUs (AMD EPYC, Intel Xeon).", "RPBE single point on a slab in our DFT code, with a search for lower electronic states, 2 runs (124 to 167 atoms): 79 to 152 s each on 16 vCPUs (AMD EPYC, Intel Xeon).", "rev-vdW-DF2 force constants of an adsorbate by finite differences in our DFT code, 8 runs (167 atoms): 1,531 to 6,858 s each on 16 vCPUs (AMD EPYC, Intel Xeon)."]}